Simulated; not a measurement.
{"formula": "Ba2ZnF6", "space_group": "Cmce", "property": "electric field gradients and quadrupole couplings", "method": {"name": "r²SCAN", "program": "dft", "known_error": "In our tests on 74 crystals, 83 quadrupole couplings of various elements lay typically 10% from the measured ones, and within 25% four times in five, though small ones can be far off."}, "notes": ["The gradients are for atoms at rest. Vzz is the tensor's principal value of largest size. A coupling is the size of eQVzz/h, for the isotope's tabulated quadrupole moment Q (Stone, IAEA, INDC(NDS)-0833, 2021). A site's number counts its element's sites in the structure's order.", "The remaining notes are on the crystal's structure and ground state.", "The gap of a halide in r²SCAN is typically 25 to 35% too narrow, by our tests."], "structure": {"cell": {"a": 16.207, "b": 5.787, "c": 5.787}, "sites": [["Ba", "8d", 0.3491, 0, 0], ["Zn", "4a", 0, 0, 0], ["F", "8d", 0.1192, 0, 0], ["F", "8e", 0.25, 0.2483, 0.25], ["F", "8f", 0, 0.1968, 0.6968]], "relaxed_in": "r²SCAN", "starting_structure": "a guess, made by putting other elements into another crystal's structure, and relaxing or resizing it with learned potentials"}, "values": {"sites": {"Ba": {"Vzz_1e21_V_per_m2": 3.43, "asymmetry": 0.57, "isotope": "137Ba", "quadrupole_coupling_size_MHz": 19.6, "highest_NQR_line_MHz": 10.3}, "Zn": {"Vzz_1e21_V_per_m2": -6.3, "asymmetry": 0.0, "Vzz_axis": "along a (towards a neighbouring F)", "isotope": "67Zn", "quadrupole_coupling_size_MHz": 18.6, "highest_NQR_line_MHz": 5.57}, "F1": {"Vzz_1e21_V_per_m2": 4.34, "asymmetry": 0.0}, "F2": {"Vzz_1e21_V_per_m2": 1.36, "asymmetry": 0.0}, "F3": {"Vzz_1e21_V_per_m2": 6.73, "asymmetry": 0.03}}}, "ground_state": {"method": "r²SCAN", "program": "dft", "energy_above_hull_meV_per_atom": 0, "magnetic_order": "none"}, "run_times": {"this_property": ["r²SCAN single point with electric field gradients (18 atoms, 160 k-points): 19 s on 4 vCPUs (AMD EPYC)."]}}